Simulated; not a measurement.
{"material": "PtCoO₂ on InP(001)", "family": "metallic compounds on III–V and II–VI semiconductors", "design": {"semiconductor": "InP", "face": "(001)", "contact": "PtCoO2"}, "name": "PtCoO₂ on InP(001)", "semiconductor": "InP", "semiconductor_face": "(001)", "contact": "PtCoO2", "contact_structure": "delafossite", "contact_space_group": "R-3m", "spin": "none, so any magnetic order is left out", "terminating_element": null, "segregated_element": null, "method": "Periodic cells of alternating semiconductor and contact, each with two interfaces and its own orientation of the contact, which takes the strain. The learned potential PET-MAD chose each cell's endings and arrangement. Our DFT code then relaxed all but the semiconductor's middle in r²SCAN (PAW, 480 eV). A barrier joins r²SCAN's Fermi level to the bulk's HSE06 band edges through the electrostatic potential in that middle, with spin–orbit coupling in the valence edge. It and the interface energy are means of the cell's two interfaces. The interface energy is against the bulk semiconductor and the strained contact, whose strain energy is the learned potential's, at the chemical potentials given, which are in the middle of any range that is left free, and against the pure element for any added atoms. That with no reservoir has each cell at the potentials that favour it least, of those that the two crystals allow. A relaxation has settled once its forces are under 0.12 eV/Å and the next step promises under 0.03 eV, or once they are under 0.35 eV/Å and two steps have gained under 0.03 eV.", "check_against_measurements": {"summary": "This method failed its comparison with measurements on such contacts. Against 47 published barriers of cleanly laid contacts on III–V crystals, nearly all pure metals and two on an antimony-covered face, it was 0.30 eV off (root mean square), and 0.19 eV too low on average. The difference between two contacts on one crystal was 0.22 eV off, which is worse than the 0.17 eV of predicting none, though the difference between two semiconductors under one metal did beat that. These compounds, the ordered alloys and interface energies are unchecked. So these values are this method's, and aren't known to be a real contact's.", "properties": {}}, "notes": ["every interface is clean and at 0 K; the search lets the outer 3 to 4 Å of each crystal mix, which for a reactive metal can take up most or all of the contact, as that may be only 11 Å thick", "the search is short and can miss the lowest arrangement, and the barriers have no image lowering or band bending", "the k-mesh is shifted to leave out the zone's centre, so states at a band's very edge aren't sampled; a negative barrier means that the Fermi level lies in the band, and its size is rough", "VASP supplied the band edges' small steps from the k-mesh to the true extrema, and the spin–orbit shift"], "caution": "Some of these results are doubtful; see the notes after them.", "electron_barrier_eV": 0.37, "hole_barrier_eV": 0.96, "hse06_band_gap_eV": 1.34, "interface_energy_J_per_m2": -1.77, "interface_energy_with_no_reservoir_J_per_m2": 0.4, "values_are": "means over the cells", "cells_without_a_result": 0, "barrier_standard_error_eV": 0.33, "barrier_standard_error_is": "from the difference between a cell's two interfaces", "chemical_potentials_against_the_elements_eV": {"In": -0.38, "P": -0.38, "Pt": -1.44, "Co": -1.44, "O": -0.72}, "cells": [{"contact_face": "(0001)", "contact_strains_percent": [2.5, -1.4], "area_angstrom2": 104.6, "formula": "Co45In54O92P48Pt30", "electron_barrier_eV": 0.5, "hole_barrier_eV": 0.84, "interface_energy_J_per_m2": -1.7, "rough_electron_barriers_at_the_semiconductors_upper_and_lower_faces_from_the_field_in_its_middle_eV": [0.55, 0.44], "depth_of_the_deepest_atom_whose_bonding_differs_from_the_bulks_angstrom": 4.5, "k_mesh": [4, 2, 1], "largest_force_eV_per_angstrom": 0.079, "relaxation_settled": true, "thickest_mixed_layer_angstrom": 1.1, "contact_atoms": 167, "contact_atoms_over_3.6_angstrom_from_the_semiconductors": 111, "structure_from_the_learned_potential": {"lattice_angstrom": [[-8.349, 0.0, 0.0], [-4.174, -12.523, 0.0], [2.921, 0.085, 40.965]], "species": ["O", "O", "O", "O", "O", "O", "O", "O", "O", "O", "O", "O", "O", "O", "O", "Co", "Co", "Co", "Co", "Co", "Co", "Co", "Co", "Co", "Co", "Co", "Co", "Co", "Co", "Co", "O", "O", "O", "O", "O", "O", "O", "O", "O", "O", "O", "O", "O", "O", "O", "In", "In", "In", "In", "In", "In", "O", "P", "P", "P", "P", "P", "P", "In", "In", "In", "In", "In", "In", "P", "P", "P", "P", "P", "P", "In", "In", "In", "In", "In", "In", "P", "P", "P", "P", "P", "P", "In", "In", "In", "In", "In", "In", "P", "P", "P", "P", "P", "P", "In", "In", "In", "In", "In", "In", "P", "P", "P", "P", "P", "P", "In", "In", "In", "In", "In", "In", "P", "P", "P", "P", "P", "P", "In", "In", "In", "In", "In", "In", "P", "P", "P", "P", "P", "P", "In", "In", "In", "In", "In", "In", "P", "P", "P", "P", "P", "P", "O", "In", "In", "In", "In", "In", "In", "O", "O", "O", "O", "O", "O", "O", "O", "O", "O", "O", "O", "O", "O", "O", "Co", "Co", "Co", "Co", "Co", "Co", "Co", "Co", "Co", "Co", "Co", "Co", "Co", "Co", "Co", "O", "O", "O", "O", "O", "O", "O", "O", "O", "O", "O", "O", "O", "O", "O", "Pt", "Pt", "Pt", "Pt", "Pt", "Pt", "Pt", "Pt", "Pt", "Pt", "Pt", "Pt", "Pt", "Pt", "Pt", "O", "O", "O", "O", "O", "O", "O", "O", "O", "O", "O", "O", "O", "O", "O", "Co", "Co", "Co", "Co", "Co", "Co", "Co", "Co", "Co", "Co", "Co", "Co", "Co", "Co", "Co", "O", "O", "O", "O", "O", "O", "O", "O", "O", "O", "O", "O", "O", "O", "O", "Pt", "Pt", "Pt", "Pt", "Pt", "Pt", "Pt", "Pt", "Pt", "Pt", "Pt", "Pt", "Pt", "Pt", "Pt"], "cartesian_positions_angstrom": [[-5.84, -4.552, -17.042], [-3.03, -4.554, -17.038], [-8.614, -9.542, -17.028], [-11.396, -9.571, -17.025], [-5.836, -9.572, -17.02], [-8.611, -4.54, -17.019], [-10.014, -7.033, -17.013], [-4.445, -1.997, -16.996], [-7.208, -7.041, -17.01], [-4.433, -7.02, -17.014], [-1.665, -2.029, -16.975], [-7.215, -12.067, -16.967], [-10.021, -12.064, -16.962], [-7.225, -2.016, -16.966], [-4.456, -12.058, -16.938], [-4.44, -3.689, -16.147], [-4.439, -8.708, -16.121], [-10.022, -8.696, -16.094], [-7.211, -8.695, -16.089], [-8.621, -11.187, -16.055], [-7.206, -3.698, -16.068], [-1.662, -3.703, -16.064], [-8.612, -6.182, -16.061], [-3.055, -1.195, -16.022], [-5.83, -6.184, -16.043], [-3.038, -6.182, -16.04], [-11.406, -11.184, -16.006], [-8.626, -1.199, -16.007], [-5.838, -11.181, -15.994], [-5.839, -1.195, -15.988], [-8.631, -7.882, -15.122], [-4.435, -5.297, -15.119], [-4.438, -0.305, -15.057], [-8.613, -2.92, -15.062], [-7.241, -5.308, -15.075], [-4.446, -10.308, -15.063], [-3.081, -2.907, -15.06], [-3.078, -7.865, -15.076], [-9.963, -10.289, -15.052], [-7.266, -10.303, -15.049], [-5.788, -7.866, -15.064], [-5.783, -2.917, -15.047], [-9.963, -5.302, -15.047], [-7.26, -0.305, -14.993], [-1.68, -0.286, -14.888], [-8.549, -9.27, -13.561], [-8.515, -4.42, -13.457], [-4.318, -3.986, -13.452], [-4.423, -8.244, -13.39], [-4.297, -12.54, -13.272], [-3.66, -0.256, -13.153], [-7.836, -7.648, -12.404], [-8.366, -2.176, -11.904], [-4.224, -10.375, -11.914], [-4.21, -6.167, -11.92], [-4.13, -2.222, -11.698], [-8.261, -6.288, -11.725], [-8.381, -10.804, -11.671], [-2.125, -6.289, -10.418], [-6.338, -2.065, -10.346], [-10.558, -10.484, -10.302], [-6.24, -10.393, -10.31], [-6.179, -6.126, -10.28], [-1.979, -2.15, -10.267], [-10.456, -8.362, -8.917], [-6.255, -8.296, -8.897], [-2.074, -0.003, -8.886], [-6.312, -0.02, -8.845], [-2.059, -4.246, -8.859], [-6.228, -4.089, -8.808], [-8.356, -8.351, -7.416], [-8.336, -4.201, -7.358], [-4.181, -8.348, -7.391], [-4.134, -4.155, -7.353], [-4.176, 0.008, -7.4], [-0.032, -0.014, -7.34], [-8.347, -6.29, -5.909], [-8.354, -2.108, -5.898], [-4.171, -6.264, -5.914], [-4.166, -2.063, -5.906], [-8.349, -10.431, -5.928], [-4.176, -10.432, -5.911], [-6.262, -10.436, -4.428], [-6.262, -6.262, -4.428], [-10.436, -10.436, -4.428], [-2.087, -6.262, -4.428], [-2.087, -2.087, -4.428], [-6.262, -2.087, -4.428], [-6.262, -8.349, -2.952], [-6.262, -4.174, -2.952], [-10.436, -8.349, -2.952], [-2.087, -4.174, -2.952], [-6.262, -12.524, -2.952], [-10.436, -12.524, -2.952], [0.0, 0.0, -1.476], [-4.174, -8.349, -1.476], [-4.174, 0.0, -1.476], [-8.349, -8.349, -1.476], [-8.349, -4.174, -1.476], [-4.174, -4.174, -1.476], [-4.174, -10.436, 0.0], [-4.174, -6.262, 0.0], [-8.349, -10.436, 0.0], [-8.349, -6.262, 0.0], [-8.349, -2.087, 0.0], [-4.174, -2.087, 0.0], [-6.262, -2.087, 1.476], [-10.436, -10.436, 1.476], [-2.087, -2.087, 1.476], [-6.262, -10.436, 1.476], [-6.262, -6.262, 1.476], [-2.087, -6.262, 1.476], [-10.436, -12.524, 2.952], [-10.436, -8.349, 2.952], [-6.262, -12.524, 2.952], [-6.262, -8.349, 2.952], [-6.262, -4.174, 2.952], [-2.087, -4.174, 2.952], [-4.174, -4.174, 4.428], [-4.174, 0.0, 4.428], [-8.349, -4.174, 4.428], [0.0, 0.0, 4.428], [-4.174, -8.349, 4.428], [-8.349, -8.349, 4.428], [-4.119, -2.093, 5.942], [-8.406, -10.432, 5.917], [-8.214, -2.108, 5.859], [-4.257, -10.432, 5.852], [-4.18, -6.252, 5.921], [-8.363, -6.256, 5.965], [-2.129, -6.258, 7.442], [-1.929, -2.223, 7.282], [-6.245, -6.212, 7.425], [-6.204, -2.052, 7.438], [-10.553, -10.375, 7.309], [-6.306, -10.456, 7.376], [-2.0, -0.14, 8.732], [-10.641, -12.421, 8.802], [-6.255, -8.355, 8.849], [-10.53, -8.366, 8.882], [-2.106, -4.174, 8.946], [-6.264, -4.123, 8.96], [-3.314, -0.595, 9.478], [-8.36, -8.9, 10.177], [-8.758, -11.666, 10.35], [-4.274, -12.37, 10.42], [-4.25, -8.535, 10.44], [-8.387, -4.334, 10.454], [-4.196, -3.793, 10.473], [-4.296, -10.336, 11.981], [-5.631, -2.864, 12.076], [-8.46, -7.908, 12.067], [-8.464, -2.885, 12.08], [-2.96, -2.868, 12.08], [-4.284, -5.296, 12.068], [-5.628, -7.877, 12.076], [-2.954, -7.879, 12.083], [-7.129, -5.317, 12.086], [-9.803, -5.319, 12.095], [-1.475, -0.324, 12.118], [-7.131, -0.326, 12.12], [-7.101, -10.354, 12.137], [-4.33, -0.291, 12.144], [-9.851, -10.382, 12.155], [-7.074, -7.012, 13.027], [-9.858, -7.01, 13.028], [-1.519, -2.001, 13.048], [-7.074, -2.009, 13.054], [-5.697, -9.513, 13.065], [-5.694, -4.492, 13.068], [-11.252, -9.517, 13.075], [-2.886, -4.498, 13.079], [-4.303, -1.994, 13.086], [-7.078, -12.002, 13.088], [-4.293, -7.0, 13.081], [-8.471, -9.526, 13.117], [-9.886, -12.01, 13.13], [-4.307, -12.02, 13.151], [-8.469, -4.51, 13.155], [-5.702, -6.148, 14.007], [-2.881, -6.151, 14.011], [-8.466, -6.196, 14.016], [-2.892, -1.144, 14.028], [-8.475, -1.167, 14.034], [-7.061, -8.648, 14.024], [-4.296, -8.648, 14.026], [-9.882, -8.652, 14.028], [-4.294, -3.653, 14.031], [-5.709, -1.156, 14.043], [-5.696, -11.151, 14.052], [-7.06, -3.638, 14.044], [-1.523, -3.635, 14.045], [-8.475, -11.179, 14.07], [-11.272, -11.149, 14.069], [-5.697, -11.16, 16.047], [-8.475, -11.178, 16.058], [-2.903, -1.146, 16.035], [-11.261, -11.16, 16.059], [-5.698, -1.153, 16.045], [-4.297, -3.652, 16.031], [-8.475, -1.156, 16.042], [-7.071, -3.645, 16.038], [-5.694, -6.154, 16.013], [-1.52, -3.642, 16.037], [-8.47, -6.181, 16.02], [-7.073, -8.659, 16.026], [-2.896, -6.156, 16.015], [-9.872, -8.662, 16.029], [-4.298, -8.656, 16.028], [-5.69, -11.168, 18.051], [-8.475, -11.172, 18.058], [-2.91, -1.142, 18.048], [-11.256, -11.171, 18.06], [-5.69, -1.143, 18.056], [-4.299, -3.646, 18.035], [-8.472, -1.142, 18.048], [-7.08, -3.647, 18.04], [-5.688, -6.156, 18.022], [-1.515, -3.646, 18.038], [-8.471, -6.158, 18.023], [-7.081, -8.666, 18.031], [-2.906, -6.157, 18.023], [-9.864, -8.668, 18.034], [-4.298, -8.664, 18.032], [-4.3, -10.314, 19.004], [-7.083, -10.315, 19.003], [-1.518, -0.294, 19.011], [-9.866, -10.315, 19.008], [-4.3, -0.296, 19.019], [-2.909, -2.798, 19.0], [-7.083, -0.295, 19.018], [-5.69, -2.799, 19.005], [-4.299, -5.305, 18.983], [-8.473, -2.799, 19.001], [-7.081, -5.305, 18.984], [-5.69, -7.809, 18.986], [-9.865, -5.305, 18.982], [-8.473, -7.81, 18.988], [-2.907, -7.809, 18.988], [-11.257, -9.456, 19.954], [-5.692, -9.455, 19.95], [-4.302, -11.964, 19.975], [-8.473, -9.456, 19.952], [-7.082, -11.963, 19.977], [-1.517, -1.949, 19.964], [-9.866, -11.965, 19.987], [-4.299, -1.951, 19.974], [-2.906, -4.454, 19.94], [-7.082, -1.952, 19.971], [-5.689, -4.456, 19.947], [-4.299, -6.956, 19.944], [-8.473, -4.455, 19.941], [-7.081, -6.957, 19.943], [-9.864, -6.956, 19.944], [-7.09, -11.972, 21.988], [-9.874, -11.971, 21.998], [-4.302, -1.941, 21.983], [-4.3, -11.973, 21.985], [-7.087, -1.949, 21.979], [-5.69, -4.459, 21.948], [-1.521, -1.93, 21.965], [-8.465, -4.465, 21.939], [-7.086, -6.955, 21.949], [-2.914, -4.463, 21.936], [-9.863, -6.947, 21.948], [-8.473, -9.476, 21.95], [-4.294, -6.959, 21.95], [-11.261, -9.476, 21.952], [-5.693, -9.462, 21.946]]}, "structure_relaxed_in_r2scan": {"lattice_angstrom": [[-8.349, 0.0, 0.0], [-4.174, -12.523, 0.0], [2.892, 0.072, 40.999]], "species": ["O", "O", "O", "O", "O", "O", "O", "O", "O", "O", "O", "O", "O", "O", "O", "Co", "Co", "Co", "Co", "Co", "Co", "Co", "Co", "Co", "Co", "Co", "Co", "Co", "Co", "Co", "O", "O", "O", "O", "O", "O", "O", "O", "O", "O", "O", "O", "O", "O", "O", "In", "In", "In", "In", "In", "In", "O", "P", "P", "P", "P", "P", "P", "In", "In", "In", "In", "In", "In", "P", "P", "P", "P", "P", "P", "In", "In", "In", "In", "In", "In", "P", "P", "P", "P", "P", "P", "In", "In", "In", "In", "In", "In", "P", "P", "P", "P", "P", "P", "In", "In", "In", "In", "In", "In", "P", "P", "P", "P", "P", "P", "In", "In", "In", "In", "In", "In", "P", "P", "P", "P", "P", "P", "In", "In", "In", "In", "In", "In", "P", "P", "P", "P", "P", "P", "In", "In", "In", "In", "In", "In", "P", "P", "P", "P", "P", "P", "O", "In", "In", "In", "In", "In", "In", "O", "O", "O", "O", "O", "O", "O", "O", "O", "O", "O", "O", "O", "O", "O", "Co", "Co", "Co", "Co", "Co", "Co", "Co", "Co", "Co", "Co", "Co", "Co", "Co", "Co", "Co", "O", "O", "O", "O", "O", "O", "O", "O", "O", "O", "O", "O", "O", "O", "O", "Pt", "Pt", "Pt", "Pt", "Pt", "Pt", "Pt", "Pt", "Pt", "Pt", "Pt", "Pt", "Pt", "Pt", "Pt", "O", "O", "O", "O", "O", "O", "O", "O", "O", "O", "O", "O", "O", "O", "O", "Co", "Co", "Co", "Co", "Co", "Co", "Co", "Co", "Co", "Co", "Co", "Co", "Co", "Co", "Co", "O", "O", "O", "O", "O", "O", "O", "O", "O", "O", "O", "O", "O", "O", "O", "Pt", "Pt", "Pt", "Pt", "Pt", "Pt", "Pt", "Pt", "Pt", "Pt", "Pt", "Pt", "Pt", "Pt", "Pt"], "cartesian_positions_angstrom": [[-5.808, -4.558, -17.058], [-3.003, -4.556, -17.059], [-8.586, -9.54, -17.053], [-11.364, -9.564, -17.052], [-5.809, -9.54, -17.059], [-8.578, -4.544, -17.049], [-9.986, -7.028, -17.027], [-4.427, -1.998, -17.015], [-7.181, -7.029, -17.025], [-4.404, -7.008, -17.03], [-1.636, -2.041, -17.04], [-7.195, -12.064, -17.019], [-9.985, -12.076, -16.978], [-7.153, -2.033, -17.011], [-4.401, -12.042, -17.023], [-4.41, -3.684, -16.153], [-4.408, -8.705, -16.135], [-9.99, -8.7, -16.106], [-7.184, -8.693, -16.102], [-8.585, -11.196, -16.065], [-7.173, -3.695, -16.093], [-1.63, -3.696, -16.097], [-8.584, -6.178, -16.067], [-3.02, -1.188, -16.057], [-5.8, -6.179, -16.049], [-3.008, -6.177, -16.047], [-11.376, -11.192, -16.03], [-8.574, -1.185, -16.092], [-5.796, -11.181, -16.079], [-5.802, -1.185, -15.977], [-8.603, -7.899, -15.122], [-4.404, -5.285, -15.12], [-4.374, -0.306, -15.039], [-8.584, -2.908, -15.11], [-7.22, -5.3, -15.077], [-4.425, -10.318, -15.128], [-3.044, -2.902, -15.088], [-3.051, -7.866, -15.078], [-9.934, -10.29, -15.077], [-7.226, -10.299, -15.084], [-5.757, -7.865, -15.072], [-5.759, -2.919, -15.065], [-9.929, -5.288, -15.058], [-7.278, -0.305, -15.019], [-1.573, -0.321, -15.137], [-8.538, -9.308, -13.536], [-8.476, -4.367, -13.45], [-4.306, -3.949, -13.429], [-4.401, -8.244, -13.368], [-4.63, -12.594, -13.218], [-3.364, -0.199, -13.067], [-7.826, -7.66, -12.404], [-8.362, -2.24, -11.881], [-4.25, -10.369, -11.929], [-4.199, -6.142, -11.937], [-4.226, -2.171, -11.704], [-8.231, -6.283, -11.762], [-8.511, -10.816, -11.626], [-2.107, -6.279, -10.409], [-6.356, -2.099, -10.321], [-10.627, -10.426, -10.293], [-6.315, -10.373, -10.377], [-6.16, -6.127, -10.269], [-2.054, -2.18, -10.317], [-10.481, -8.325, -8.868], [-6.274, -8.297, -8.89], [-2.096, -0.005, -8.922], [-6.349, -0.01, -8.852], [-2.069, -4.244, -8.84], [-6.24, -4.116, -8.76], [-8.366, -8.35, -7.41], [-8.352, -4.207, -7.344], [-4.208, -8.342, -7.378], [-4.136, -4.158, -7.338], [-4.194, 0.008, -7.439], [-0.064, -0.02, -7.365], [-8.351, -6.292, -5.891], [-8.36, -2.103, -5.893], [-4.177, -6.263, -5.893], [-4.169, -2.053, -5.905], [-8.352, -10.44, -5.929], [-4.183, -10.439, -5.908], [-6.262, -10.436, -4.428], [-6.262, -6.262, -4.428], [-10.436, -10.436, -4.428], [-2.087, -6.262, -4.428], [-2.087, -2.087, -4.428], [-6.262, -2.087, -4.428], [-6.262, -8.349, -2.952], [-6.262, -4.174, -2.952], [-10.436, -8.349, -2.952], [-2.087, -4.174, -2.952], [-6.262, -12.524, -2.952], [-10.436, -12.524, -2.952], [0.0, 0.0, -1.476], [-4.174, -8.349, -1.476], [-4.174, 0.0, -1.476], [-8.349, -8.349, -1.476], [-8.349, -4.174, -1.476], [-4.174, -4.174, -1.476], [-4.174, -10.436, 0.0], [-4.174, -6.262, 0.0], [-8.349, -10.436, 0.0], [-8.349, -6.262, 0.0], [-8.349, -2.087, 0.0], [-4.174, -2.087, 0.0], [-6.262, -2.087, 1.476], [-10.436, -10.436, 1.476], [-2.087, -2.087, 1.476], [-6.262, -10.436, 1.476], [-6.262, -6.262, 1.476], [-2.087, -6.262, 1.476], [-10.436, -12.524, 2.952], [-10.436, -8.349, 2.952], [-6.262, -12.524, 2.952], [-6.262, -8.349, 2.952], [-6.262, -4.174, 2.952], [-2.087, -4.174, 2.952], [-4.174, -4.174, 4.428], [-4.174, 0.0, 4.428], [-8.349, -4.174, 4.428], [0.0, 0.0, 4.428], [-4.174, -8.349, 4.428], [-8.349, -8.349, 4.428], [-4.114, -2.092, 5.943], [-8.417, -10.436, 5.921], [-8.2, -2.11, 5.85], [-4.28, -10.433, 5.861], [-4.172, -6.249, 5.908], [-8.356, -6.255, 5.961], [-2.126, -6.267, 7.434], [-1.913, -2.234, 7.266], [-6.228, -6.214, 7.414], [-6.196, -2.054, 7.447], [-10.57, -10.376, 7.318], [-6.326, -10.48, 7.4], [-2.023, -0.195, 8.763], [-10.69, -12.44, 8.8], [-6.236, -8.344, 8.845], [-10.524, -8.354, 8.892], [-2.088, -4.177, 8.944], [-6.249, -4.13, 8.962], [-3.355, -0.694, 9.456], [-8.339, -8.96, 10.141], [-8.758, -11.692, 10.281], [-4.297, -12.378, 10.415], [-4.241, -8.524, 10.435], [-8.363, -4.328, 10.442], [-4.173, -3.792, 10.445], [-4.298, -10.32, 11.996], [-5.633, -2.854, 12.079], [-8.462, -7.904, 12.068], [-8.468, -2.878, 12.08], [-2.97, -2.862, 12.082], [-4.288, -5.282, 12.068], [-5.624, -7.866, 12.091], [-2.962, -7.866, 12.098], [-7.133, -5.311, 12.088], [-9.81, -5.314, 12.1], [-1.48, -0.318, 12.123], [-7.137, -0.32, 12.121], [-7.084, -10.337, 12.15], [-4.329, -0.282, 12.134], [-9.865, -10.364, 12.156], [-7.076, -7.003, 13.034], [-9.859, -7.0, 13.034], [-1.525, -1.992, 13.053], [-7.077, -1.998, 13.056], [-5.696, -9.503, 13.085], [-5.695, -4.48, 13.071], [-11.253, -9.507, 13.09], [-2.892, -4.488, 13.085], [-4.308, -1.983, 13.086], [-7.083, -11.988, 13.094], [-4.295, -6.989, 13.095], [-8.473, -9.516, 13.12], [-9.885, -11.994, 13.124], [-4.309, -12.009, 13.154], [-8.474, -4.503, 13.153], [-5.708, -6.136, 14.021], [-2.88, -6.141, 14.026], [-8.469, -6.188, 14.028], [-2.897, -1.138, 14.035], [-8.481, -1.162, 14.043], [-7.063, -8.635, 14.041], [-4.296, -8.632, 14.049], [-9.882, -8.639, 14.041], [-4.299, -3.647, 14.042], [-5.712, -1.146, 14.046], [-5.698, -11.143, 14.065], [-7.064, -3.628, 14.049], [-1.527, -3.626, 14.053], [-8.479, -11.168, 14.072], [-11.27, -11.14, 14.074], [-5.698, -11.157, 16.056], [-8.477, -11.173, 16.059], [-2.903, -1.141, 16.04], [-11.26, -11.15, 16.06], [-5.701, -1.149, 16.044], [-4.301, -3.652, 16.037], [-8.48, -1.154, 16.044], [-7.072, -3.636, 16.042], [-5.698, -6.147, 16.025], [-1.524, -3.639, 16.044], [-8.472, -6.177, 16.029], [-7.072, -8.648, 16.038], [-2.893, -6.146, 16.028], [-9.873, -8.653, 16.038], [-4.299, -8.644, 16.041], [-5.693, -11.17, 18.057], [-8.474, -11.172, 18.058], [-2.91, -1.144, 18.049], [-11.257, -11.168, 18.057], [-5.689, -1.146, 18.048], [-4.299, -3.651, 18.04], [-8.477, -1.145, 18.047], [-7.083, -3.651, 18.041], [-5.69, -6.157, 18.032], [-1.517, -3.651, 18.043], [-8.473, -6.159, 18.032], [-7.082, -8.666, 18.041], [-2.908, -6.156, 18.033], [-9.865, -8.665, 18.041], [-4.3, -8.662, 18.043], [-4.3, -10.315, 19.009], [-7.083, -10.317, 19.013], [-1.519, -0.296, 19.016], [-9.865, -10.315, 19.01], [-4.299, -0.298, 19.018], [-2.909, -2.8, 19.006], [-7.083, -0.296, 19.012], [-5.69, -2.8, 19.005], [-4.299, -5.306, 18.996], [-8.474, -2.8, 19.004], [-7.082, -5.306, 18.996], [-5.691, -7.81, 19.0], [-9.865, -5.306, 18.996], [-8.473, -7.811, 19.0], [-2.908, -7.81, 19.0], [-11.258, -9.459, 19.959], [-5.692, -9.459, 19.963], [-4.3, -11.968, 19.976], [-8.474, -9.459, 19.963], [-7.083, -11.969, 19.99], [-1.516, -1.951, 19.974], [-9.867, -11.969, 19.977], [-4.301, -1.953, 19.975], [-2.908, -4.455, 19.956], [-7.082, -1.952, 19.965], [-5.69, -4.455, 19.958], [-4.3, -6.957, 19.962], [-8.473, -4.454, 19.954], [-7.082, -6.958, 19.962], [-9.864, -6.958, 19.961], [-7.088, -11.988, 22.003], [-9.862, -11.968, 21.979], [-4.285, -1.956, 21.984], [-4.3, -11.981, 21.98], [-7.089, -1.962, 21.968], [-5.688, -4.466, 21.958], [-1.522, -1.935, 21.98], [-8.465, -4.469, 21.952], [-7.089, -6.959, 21.967], [-2.913, -4.474, 21.953], [-9.862, -6.944, 21.966], [-8.472, -9.476, 21.961], [-4.295, -6.958, 21.968], [-11.264, -9.466, 21.954], [-5.692, -9.464, 21.96]]}}, {"contact_face": "(0001)", "contact_strains_percent": [4.6, 0.7], "area_angstrom2": 87.1, "formula": "Co36In45O76P40Pt24", "electron_barrier_eV": 0.25, "hole_barrier_eV": 1.09, "interface_energy_J_per_m2": -1.85, "rough_electron_barriers_at_the_semiconductors_upper_and_lower_faces_from_the_field_in_its_middle_eV": [0.91, -0.41], "depth_of_the_deepest_atom_whose_bonding_differs_from_the_bulks_angstrom": 4.2, "k_mesh": [6, 2, 1], "largest_force_eV_per_angstrom": 0.093, "relaxation_settled": true, "thickest_mixed_layer_angstrom": 2.1, "contact_atoms": 136, "contact_atoms_over_3.6_angstrom_from_the_semiconductors": 84, "structure_from_the_learned_potential": {"lattice_angstrom": [[4.174, 4.174, 0.0], [-12.523, 8.349, 0.0], [-0.299, 2.814, 40.945]], "species": ["O", "O", "O", "O", "O", "O", "O", "O", "O", "O", "O", "O", "Co", "Co", "Co", "Co", "Co", "Co", "Co", "Co", "Co", "Co", "Co", "Co", "O", "O", "O", "O", "O", "O", "O", "O", "O", "O", "O", "O", "In", "In", "In", "In", "In", "O", "P", "P", "P", "P", "P", "O", "In", "In", "In", "In", "In", "P", "P", "P", "P", "P", "In", "In", "In", "In", "In", "P", "P", "P", "P", "P", "In", "In", "In", "In", "In", "P", "P", "P", "P", "P", "In", "In", "In", "In", "In", "P", "P", "P", "P", "P", "In", "In", "In", "In", "In", "P", "P", "P", "P", "P", "In", "In", "In", "In", "In", "P", "P", "P", "P", "P", "In", "In", "In", "In", "In", "O", "P", "P", "P", "P", "O", "P", "In", "In", "In", "In", "In", "O", "O", "O", "O", "O", "O", "O", "O", "O", "O", "O", "O", "Co", "Co", "Co", "Co", "Co", "Co", "Co", "Co", "Co", "Co", "Co", "Co", "O", "O", "O", "O", "O", "O", "O", "O", "O", "O", "O", "O", "Pt", "Pt", "Pt", "Pt", "Pt", "Pt", "Pt", "Pt", "Pt", "Pt", "Pt", "Pt", "O", "O", "O", "O", "O", "O", "O", "O", "O", "O", "O", "O", "Co", "Co", "Co", "Co", "Co", "Co", "Co", "Co", "Co", "Co", "Co", "Co", "O", "O", "O", "O", "O", "O", "O", "O", "O", "O", "O", "O", "Pt", "Pt", "Pt", "Pt", "Pt", "Pt", "Pt", "Pt", "Pt", "Pt", "Pt", "Pt"], "cartesian_positions_angstrom": [[-9.126, 8.983, -17.122], [0.596, 1.35, -17.096], [-5.666, 5.487, -17.085], [-7.028, 11.055, -17.089], [2.693, 3.438, -17.084], [-2.863, 4.81, -17.066], [-8.439, 6.161, -17.078], [-6.318, 8.278, -17.079], [-2.195, 2.04, -17.056], [-0.794, 6.863, -17.042], [-3.535, 7.544, -17.04], [-0.067, 4.114, -17.041], [-4.483, 4.331, -16.196], [-0.997, 0.88, -16.183], [-10.734, 8.515, -16.194], [-7.936, 7.783, -16.192], [-8.655, 10.589, -16.186], [-7.254, 5.03, -16.135], [-5.195, 7.072, -16.132], [-1.698, 3.639, -16.128], [1.098, 2.924, -16.125], [-5.877, 9.887, -16.12], [0.386, 5.732, -16.101], [-2.401, 6.385, -16.069], [-6.803, 6.629, -15.236], [-8.172, 12.232, -15.228], [-7.536, 9.394, -15.22], [-10.238, 10.075, -15.22], [-4.695, 8.677, -15.184], [-9.553, 7.409, -15.191], [-3.33, 3.213, -15.158], [-4.036, 5.881, -15.155], [-0.513, 2.503, -15.136], [-1.188, 5.177, -15.105], [1.559, 4.517, -15.028], [-1.934, 8.039, -15.027], [-8.993, 8.854, -13.708], [-4.397, 4.218, -13.516], [-0.11, 4.185, -13.513], [3.376, 4.518, -13.462], [-3.912, 8.3, -13.311], [-7.831, 7.592, -12.5], [-8.91, 10.74, -12.087], [-0.04, 6.29, -11.982], [-4.102, 6.195, -11.896], [-0.131, 2.215, -11.898], [-8.061, 6.202, -11.799], [-7.361, 10.914, -11.783], [-2.032, 6.209, -10.386], [-2.199, 2.14, -10.381], [-5.973, 10.397, -10.294], [-6.083, 6.166, -10.254], [1.906, 2.092, -10.267], [-6.238, 8.309, -8.876], [2.033, 4.226, -8.89], [-10.437, 8.338, -8.873], [-2.099, 4.172, -8.873], [-2.044, 8.251, -8.848], [-0.029, -0.005, -7.407], [-4.154, 8.344, -7.377], [-8.344, 8.371, -7.388], [-0.018, 4.178, -7.368], [-4.158, 4.158, -7.349], [0.0, 2.076, -5.923], [-8.344, 6.27, -5.927], [-8.349, 10.446, -5.919], [0.001, 6.25, -5.893], [-4.175, 6.259, -5.908], [-6.262, 10.436, -4.428], [-2.087, 6.262, -4.428], [-6.262, 6.262, -4.428], [2.087, 2.087, -4.428], [-2.087, 2.087, -4.428], [-10.436, 8.349, -2.952], [-6.262, 4.174, -2.952], [-6.262, 8.349, -2.952], [2.087, 4.174, -2.952], [-2.087, 4.174, -2.952], [-4.174, 8.349, -1.476], [0.0, 4.174, -1.476], [-4.174, 4.174, -1.476], [-8.349, 8.349, -1.476], [0.0, 0.0, -1.476], [-8.349, 6.262, 0.0], [0.0, 6.262, 0.0], [-4.174, 6.262, 0.0], [-8.349, 10.436, 0.0], [0.0, 2.087, 0.0], [-2.087, 6.262, 1.476], [2.087, 2.087, 1.476], [-2.087, 2.087, 1.476], [-6.262, 6.262, 1.476], [-6.262, 10.436, 1.476], [-6.262, 4.174, 2.952], [2.087, 4.174, 2.952], [-2.087, 4.174, 2.952], [-6.262, 8.349, 2.952], [-10.436, 8.349, 2.952], [0.0, 4.174, 4.428], [-8.349, 8.349, 4.428], [0.0, 0.0, 4.428], [-4.174, 4.174, 4.428], [-4.174, 8.349, 4.428], [0.016, 6.255, 5.899], [-8.345, 10.455, 5.864], [-0.017, 2.103, 5.918], [-4.19, 6.228, 5.928], [-8.478, 6.263, 5.899], [2.128, 2.203, 7.339], [-6.39, 6.02, 7.285], [-6.466, 10.62, 7.601], [-2.096, 2.128, 7.404], [-2.066, 6.125, 7.341], [-5.456, 8.975, 8.418], [-10.322, 8.605, 8.854], [-6.138, 3.977, 8.873], [2.03, 4.243, 8.881], [-2.05, 4.156, 8.967], [-7.857, 10.326, 9.281], [-6.068, 7.689, 9.15], [-8.266, 12.204, 10.024], [-8.215, 8.552, 10.325], [-3.894, 7.7, 10.386], [0.068, 4.086, 10.466], [-4.15, 4.233, 10.463], [-3.712, 5.996, 11.992], [-0.18, 2.613, 12.067], [-12.066, 8.13, 12.086], [-3.041, 3.277, 12.083], [-0.836, 5.309, 12.106], [-5.696, 3.958, 12.11], [-9.161, 7.469, 12.096], [-7.184, 9.456, 12.118], [-9.91, 10.204, 12.126], [1.833, 4.615, 12.123], [-4.338, 8.804, 12.125], [-6.446, 6.726, 12.147], [0.989, 1.399, 13.024], [-6.676, 11.124, 13.011], [-1.826, 2.076, 13.024], [-2.493, 4.855, 13.052], [3.041, 3.462, 13.053], [-5.987, 8.327, 13.058], [-8.039, 6.276, 13.052], [-5.294, 5.574, 13.072], [-0.4, 6.945, 13.094], [-8.772, 9.053, 13.103], [-3.168, 7.65, 13.103], [0.291, 4.168, 13.15], [-0.654, 0.937, 13.963], [-10.406, 8.558, 13.974], [-5.508, 9.973, 13.97], [-4.099, 4.396, 14.006], [-2.012, 6.455, 14.002], [-1.359, 3.689, 14.001], [-4.783, 7.178, 14.004], [-8.273, 10.676, 13.99], [1.461, 2.97, 14.009], [-6.883, 5.074, 14.011], [-7.578, 7.858, 14.01], [0.776, 5.787, 14.021], [-6.89, 5.075, 16.004], [-4.109, 4.393, 16.003], [-4.8, 7.175, 15.999], [-2.02, 6.463, 16.003], [0.768, 5.786, 16.008], [-0.646, 0.926, 15.968], [-10.391, 8.554, 15.974], [-1.351, 3.691, 15.996], [1.46, 2.976, 15.994], [-8.275, 10.662, 15.98], [-5.508, 9.964, 15.972], [-7.581, 7.855, 15.996], [-6.893, 5.083, 18.0], [-4.115, 4.391, 18.004], [-4.809, 7.172, 17.999], [-2.026, 6.477, 18.003], [0.755, 5.784, 18.001], [-0.632, 0.912, 17.975], [-10.369, 8.558, 17.976], [-1.332, 3.696, 17.995], [1.455, 2.995, 17.986], [-8.282, 10.647, 17.979], [-5.501, 9.953, 17.983], [-7.588, 7.863, 17.993], [-6.421, 6.695, 18.942], [-3.639, 6.001, 18.946], [-4.334, 8.784, 18.937], [-5.725, 3.914, 18.947], [-2.942, 3.219, 18.943], [-0.157, 2.52, 18.926], [-9.896, 10.171, 18.92], [-0.855, 5.305, 18.942], [1.932, 4.608, 18.924], [-11.983, 8.085, 18.917], [-9.201, 7.388, 18.929], [-7.114, 9.478, 18.927], [-5.946, 8.311, 19.874], [-3.164, 7.615, 19.886], [-8.033, 6.22, 19.886], [-5.25, 5.526, 19.892], [-2.467, 4.833, 19.886], [0.321, 4.131, 19.869], [3.105, 3.435, 19.853], [-0.378, 6.917, 19.891], [-1.765, 2.044, 19.871], [1.016, 1.348, 19.861], [-8.726, 9.002, 19.869], [-6.639, 11.091, 19.868], [-3.162, 7.622, 21.882], [-0.373, 6.921, 21.892], [-5.26, 5.508, 21.895], [-2.485, 4.843, 21.885], [0.307, 4.147, 21.859], [3.099, 3.443, 21.843], [-6.627, 11.094, 21.868], [-1.773, 2.056, 21.866], [1.02, 1.343, 21.861], [-8.735, 8.985, 21.869], [-5.961, 8.309, 21.869], [-8.018, 6.199, 21.896]]}, "structure_relaxed_in_r2scan": {"lattice_angstrom": [[4.174, 4.174, 0.0], [-12.523, 8.349, 0.0], [-0.303, 2.824, 40.94]], "species": ["O", "O", "O", "O", "O", "O", "O", "O", "O", "O", "O", "O", "Co", "Co", "Co", "Co", "Co", "Co", "Co", "Co", "Co", "Co", "Co", "Co", "O", "O", "O", "O", "O", "O", "O", "O", "O", "O", "O", "O", "In", "In", "In", "In", "In", "O", "P", "P", "P", "P", "P", "O", "In", "In", "In", "In", "In", "P", "P", "P", "P", "P", "In", "In", "In", "In", "In", "P", "P", "P", "P", "P", "In", "In", "In", "In", "In", "P", "P", "P", "P", "P", "In", "In", "In", "In", "In", "P", "P", "P", "P", "P", "In", "In", "In", "In", "In", "P", "P", "P", "P", "P", "In", "In", "In", "In", "In", "P", "P", "P", "P", "P", "In", "In", "In", "In", "In", "O", "P", "P", "P", "P", "O", "P", "In", "In", "In", "In", "In", "O", "O", "O", "O", "O", "O", "O", "O", "O", "O", "O", "O", "Co", "Co", "Co", "Co", "Co", "Co", "Co", "Co", "Co", "Co", "Co", "Co", "O", "O", "O", "O", "O", "O", "O", "O", "O", "O", "O", "O", "Pt", "Pt", "Pt", "Pt", "Pt", "Pt", "Pt", "Pt", "Pt", "Pt", "Pt", "Pt", "O", "O", "O", "O", "O", "O", "O", "O", "O", "O", "O", "O", "Co", "Co", "Co", "Co", "Co", "Co", "Co", "Co", "Co", "Co", "Co", "Co", "O", "O", "O", "O", "O", "O", "O", "O", "O", "O", "O", "O", "Pt", "Pt", "Pt", "Pt", "Pt", "Pt", "Pt", "Pt", "Pt", "Pt", "Pt", "Pt"], "cartesian_positions_angstrom": [[-9.123, 8.979, -17.13], [0.605, 1.35, -17.111], [-5.668, 5.486, -17.088], [-7.027, 11.047, -17.098], [2.69, 3.431, -17.088], [-2.858, 4.812, -17.075], [-8.442, 6.157, -17.09], [-6.318, 8.277, -17.089], [-2.198, 2.035, -17.064], [-0.801, 6.864, -17.043], [-3.536, 7.544, -17.041], [-0.061, 4.113, -17.048], [-4.481, 4.335, -16.206], [-0.994, 0.878, -16.204], [-10.732, 8.512, -16.208], [-7.937, 7.781, -16.203], [-8.656, 10.582, -16.196], [-7.256, 5.034, -16.144], [-5.202, 7.07, -16.142], [-1.699, 3.635, -16.14], [1.098, 2.92, -16.129], [-5.88, 9.886, -16.129], [0.385, 5.732, -16.106], [-2.409, 6.385, -16.07], [-6.81, 6.627, -15.229], [-8.17, 12.224, -15.231], [-7.534, 9.392, -15.216], [-10.24, 10.064, -15.212], [-4.704, 8.685, -15.181], [-9.558, 7.406, -15.192], [-3.324, 3.21, -15.154], [-4.035, 5.882, -15.15], [-0.518, 2.507, -15.134], [-1.196, 5.168, -15.104], [1.547, 4.501, -14.981], [-1.971, 8.032, -14.962], [-8.986, 8.845, -13.734], [-4.377, 4.238, -13.545], [-0.129, 4.201, -13.515], [3.366, 4.55, -13.512], [-3.846, 8.29, -13.361], [-7.866, 7.595, -12.474], [-8.916, 10.759, -12.127], [-0.034, 6.31, -11.993], [-4.092, 6.213, -11.905], [-0.124, 2.217, -11.906], [-8.057, 6.185, -11.814], [-7.384, 10.947, -11.773], [-2.023, 6.21, -10.39], [-2.197, 2.14, -10.39], [-5.976, 10.392, -10.313], [-6.067, 6.175, -10.263], [1.914, 2.095, -10.278], [-6.248, 8.316, -8.885], [2.033, 4.225, -8.889], [-10.439, 8.33, -8.879], [-2.098, 4.174, -8.87], [-2.046, 8.26, -8.851], [-0.029, -0.008, -7.405], [-4.158, 8.346, -7.382], [-8.35, 8.366, -7.384], [-0.017, 4.177, -7.367], [-4.158, 4.16, -7.351], [-0.0, 2.076, -5.929], [-8.345, 6.267, -5.931], [-8.35, 10.444, -5.924], [0.001, 6.252, -5.899], [-4.175, 6.262, -5.917], [-6.262, 10.436, -4.428], [-2.087, 6.262, -4.428], [-6.262, 6.262, -4.428], [2.087, 2.087, -4.428], [-2.087, 2.087, -4.428], [-10.436, 8.349, -2.952], [-6.262, 4.174, -2.952], [-6.262, 8.349, -2.952], [2.087, 4.174, -2.952], [-2.087, 4.174, -2.952], [-4.174, 8.349, -1.476], [0.0, 4.174, -1.476], [-4.174, 4.174, -1.476], [-8.349, 8.349, -1.476], [0.0, 0.0, -1.476], [-8.349, 6.262, 0.0], [0.0, 6.262, 0.0], [-4.174, 6.262, 0.0], [-8.349, 10.436, 0.0], [0.0, 2.087, 0.0], [-2.087, 6.262, 1.476], [2.087, 2.087, 1.476], [-2.087, 2.087, 1.476], [-6.262, 6.262, 1.476], [-6.262, 10.436, 1.476], [-6.262, 4.174, 2.952], [2.087, 4.174, 2.952], [-2.087, 4.174, 2.952], [-6.262, 8.349, 2.952], [-10.436, 8.349, 2.952], [0.0, 4.174, 4.428], [-8.349, 8.349, 4.428], [0.0, 0.0, 4.428], [-4.174, 4.174, 4.428], [-4.174, 8.349, 4.428], [0.009, 6.256, 5.889], [-8.346, 10.458, 5.852], [-0.012, 2.101, 5.91], [-4.199, 6.228, 5.92], [-8.49, 6.264, 5.882], [2.132, 2.206, 7.353], [-6.408, 5.997, 7.294], [-6.478, 10.649, 7.608], [-2.1, 2.128, 7.398], [-2.072, 6.132, 7.352], [-5.451, 8.973, 8.333], [-10.305, 8.607, 8.875], [-6.17, 3.971, 8.899], [2.032, 4.253, 8.887], [-2.051, 4.151, 8.964], [-7.876, 10.329, 9.267], [-6.084, 7.716, 9.092], [-8.264, 12.201, 10.03], [-8.186, 8.568, 10.342], [-3.964, 7.653, 10.398], [0.062, 4.093, 10.472], [-4.152, 4.185, 10.456], [-3.719, 5.98, 11.974], [-0.177, 2.616, 12.059], [-12.058, 8.12, 12.087], [-3.04, 3.271, 12.089], [-0.835, 5.313, 12.107], [-5.683, 3.951, 12.122], [-9.155, 7.471, 12.088], [-7.179, 9.457, 12.118], [-9.898, 10.204, 12.123], [1.836, 4.619, 12.124], [-4.334, 8.793, 12.122], [-6.436, 6.72, 12.149], [0.998, 1.401, 13.026], [-6.67, 11.123, 13.018], [-1.821, 2.072, 13.03], [-2.488, 4.852, 13.058], [3.047, 3.46, 13.062], [-5.983, 8.324, 13.074], [-8.033, 6.276, 13.061], [-5.291, 5.568, 13.082], [-0.395, 6.943, 13.108], [-8.766, 9.052, 13.11], [-3.162, 7.647, 13.109], [0.296, 4.167, 13.151], [-0.647, 0.939, 13.97], [-10.403, 8.558, 13.982], [-5.506, 9.975, 13.979], [-4.091, 4.394, 14.017], [-2.011, 6.452, 14.012], [-1.356, 3.685, 14.008], [-4.778, 7.174, 14.014], [-8.267, 10.675, 13.998], [1.464, 2.97, 14.014], [-6.882, 5.071, 14.024], [-7.577, 7.857, 14.022], [0.784, 5.784, 14.03], [-6.888, 5.07, 16.012], [-4.103, 4.391, 16.011], [-4.794, 7.175, 16.007], [-2.018, 6.466, 16.01], [0.774, 5.786, 16.014], [-0.646, 0.931, 15.975], [-10.39, 8.559, 15.98], [-1.351, 3.696, 16.002], [1.464, 2.978, 15.998], [-8.271, 10.662, 15.986], [-5.508, 9.97, 15.981], [-7.576, 7.852, 16.004], [-6.894, 5.084, 18.009], [-4.117, 4.392, 18.01], [-4.809, 7.172, 18.005], [-2.027, 6.48, 18.008], [0.754, 5.785, 18.006], [-0.634, 0.912, 17.978], [-10.369, 8.559, 17.981], [-1.333, 3.699, 17.999], [1.455, 2.996, 17.99], [-8.283, 10.647, 17.984], [-5.501, 9.953, 17.988], [-7.588, 7.862, 18.0], [-6.423, 6.698, 18.945], [-3.641, 6.004, 18.947], [-4.336, 8.787, 18.941], [-5.727, 3.917, 18.95], [-2.944, 3.221, 18.943], [-0.158, 2.521, 18.925], [-9.897, 10.174, 18.92], [-0.856, 5.308, 18.942], [1.931, 4.61, 18.925], [-11.985, 8.087, 18.917], [-9.203, 7.391, 18.93], [-7.116, 9.48, 18.928], [-5.95, 8.313, 19.876], [-3.167, 7.615, 19.889], [-8.036, 6.223, 19.888], [-5.252, 5.528, 19.896], [-2.47, 4.834, 19.886], [0.317, 4.133, 19.867], [3.102, 3.438, 19.85], [-0.38, 6.919, 19.892], [-1.768, 2.047, 19.869], [1.013, 1.35, 19.858], [-8.729, 9.004, 19.867], [-6.642, 11.093, 19.866], [-3.167, 7.626, 21.875], [-0.37, 6.93, 21.884], [-5.262, 5.514, 21.888], [-2.49, 4.846, 21.873], [0.302, 4.154, 21.848], [3.095, 3.452, 21.833], [-6.628, 11.101, 21.856], [-1.776, 2.065, 21.856], [1.018, 1.343, 21.847], [-8.74, 8.99, 21.856], [-5.966, 8.316, 21.861], [-8.017, 6.201, 21.886]]}}], "notes_on_the_results": {"notes": ["at electron barriers under 0.09 eV the Fermi level is inside r²SCAN's own conduction band, whose electrons may hold the barrier up", "in 1 of its 2 cells the two crystals have mixed, so the interface isn't abrupt: the barrier there is that of the mixed layer found, and not of the contact's own crystal and face, and the interface energy includes the heat of that reaction, as far as this thin cell and short search let it go", "the search could add or remove atoms at the chemical potentials given, as if from a reservoir, and the interface energy includes what that gained; had the two crystals been their only source, with pure elements left over, the same cells would give 0.40 J/m², or less if those elements reacted in turn"]}, "run_times": ["structure search with the learned potential PET-MAD, 3 runs (221 to 281 atoms): 1,022 to 1,503 s each on 16 vCPUs (AMD EPYC).", "r²SCAN relaxation in our DFT code (269 atoms): 314 s on 60 vCPUs (AMD EPYC).", "r²SCAN single point in our DFT code (269 atoms): 662 s on 60 vCPUs (AMD EPYC).", "r²SCAN relaxation in our DFT code (221 atoms): 411 s on 16 vCPUs (Intel Xeon).", "r²SCAN single point in our DFT code (221 atoms): 213 s on 60 vCPUs (AMD EPYC)."]}